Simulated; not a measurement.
{"series": "Co(Cp)* → Co* + (Cp)* (Cp is cyclopentadienyl, C5H5), on the clean faces of conductors", "what_changes": "the face", "about": "These values are gathered from the members' own records, and the series may have further members that aren't given here. A pair of members is compared in the methods that have both. The methods disagree on it if two put it in opposite orders, each by more than any stated margin, and it's otherwise too close to tell if one is within that margin. Signs are counted likewise. A percentage is null where the mean size is within the margin. Agreement between methods doesn't show that they're right.", "quantities": [{"quantity": "the reaction's energy, in eV", "methods_and_checks": ["Plane-wave PAW DFT. rev-vdW-DF2 made the structures and vibrations, from starts that learned potentials proposed, and r²SCAN+rVV10, optB88-vdW and RPBE are single points on those structures. optB88-vdW is close kin to rev-vdW-DF2, so their agreement shows little, and RPBE has no dispersion, so it binds large fragments too weakly. A star marks what is adsorbed. Each fragment is alone in its cell on a clean face, where a film that grows is crowded and rough. Energies are electronic, with no zero-point energy unless they say so. Against 9 binding energies of H, O and small molecules on Ru, Rh and Ir, derived from measurements, the mean absolute error was 0.33 eV (29% of the mean size) in rev-vdW-DF2, 0.49 (43%) in r²SCAN+rVV10, 0.33 (29%) in optB88-vdW and 0.29 (25%) in RPBE. In rev-vdW-DF2, all of them were too strong. RPBE's error is mostly that of NH₃ and two alkanes, which it binds too weakly or not at all. In rev-vdW-DF2, 7 differences between them of over 0.2 eV (0.61 on average) were 25% off, and 100% had the right sign. So rev-vdW-DF2 missed our pass mark (0.2 eV and 25%, with differences under 50% off and 85% right in sign). Trends between faces are barely tested. No measured case had a halogen, a precursor or a large ligand, or was on Mo or a compound. In all 26 whole reactions that were checked against tabulated enthalpies (of metal halides, carbonyls and RuO₄), all four methods put the way from the gaseous precursor to the film too far uphill, by a mean 1.6 to 1.9 eV a molecule (47% to 57% of the mean size). Their spread doesn't show this error, and how it's shared among the steps is unknown."], "members": [{"member": "Co(0001)", "rev-vdW-DF2": 0.11, "r²SCAN+rVV10": 0.1, "optB88-vdW": 0.24, "RPBE": 0.72}, {"member": "CoAl(110)", "note": "Co(Cp)* has a moment, but r²SCAN+rVV10 would make the whole slab a magnet. So that method ran without spin, and its energy includes rev-vdW-DF2's change with spin, of -0.06 eV. Co(Cp)* has a moment in RPBE that differs from rev-vdW-DF2's by over 2 μB, so that energy may include the slab's own magnetism. Co* has a moment, but r²SCAN+rVV10 would make the whole slab a magnet. So that method ran without spin, and its energy includes rev-vdW-DF2's change with spin, of -0.68 eV. Co* has a moment in RPBE that differs from rev-vdW-DF2's by over 2 μB, so that energy may include the slab's own magnetism. Co* had the program's warning on its electronic state: unconfirmed state.", "rev-vdW-DF2": 0.71, "optB88-vdW": 0.83, "RPBE": 1.12}, {"member": "CoSi(100)", "note": "Co* has a moment, but r²SCAN+rVV10 would make the whole slab a magnet. So that method ran without spin, and its energy includes rev-vdW-DF2's change with spin, of -0.08 eV.", "rev-vdW-DF2": 1.63, "r²SCAN+rVV10": 1.93, "optB88-vdW": 1.56, "RPBE": 1.6}, {"member": "CoSi₂(110)", "rev-vdW-DF2": -0.43, "r²SCAN+rVV10": -0.44, "optB88-vdW": -0.53, "RPBE": -0.49}, {"member": "CoSi₂(111)", "rev-vdW-DF2": 1.1, "r²SCAN+rVV10": 0.91, "optB88-vdW": 1.1, "RPBE": 1.25}]}, {"quantity": "the barrier, as the rise from the reactants to the highest of them, the top and the products, in eV", "methods_and_checks": ["Plane-wave PAW DFT. rev-vdW-DF2 made the structures and vibrations, from starts that learned potentials proposed, and r²SCAN+rVV10, optB88-vdW and RPBE are single points on those structures. optB88-vdW is close kin to rev-vdW-DF2, so their agreement shows little, and RPBE has no dispersion, so it binds large fragments too weakly. A star marks what is adsorbed. Each fragment is alone in its cell on a clean face, where a film that grows is crowded and rough. Energies are electronic, with no zero-point energy unless they say so. Against 15 barriers of small molecules on Ru, Rh, Ir and NiAl, derived from measurements (three are those of functionals that match molecular beams, one of them RPBE), the mean absolute error was 0.41 eV (46% of the mean size) in rev-vdW-DF2, 0.50 (55%) in r²SCAN+rVV10, 0.35 (39%) in optB88-vdW and 0.16 (18%) in RPBE. On average rev-vdW-DF2 put the 7 from the gas 0.56 eV (77%) too low, the 5 splittings on the surface 0.29 eV (31%) too low and the 3 recombinations 0.28 eV (22%) too high. In rev-vdW-DF2, 29 differences between them of over 0.2 eV (0.87 on average) were 58% off, and 86% had the right sign. So rev-vdW-DF2 missed our pass mark (0.2 eV and 25%, with differences under 50% off and 85% right in sign). RPBE met it. Trends between faces are barely tested. No measured case had a halogen, a precursor or a large ligand, or was on Mo or a silicide. In all 26 whole reactions that were checked against tabulated enthalpies (of metal halides, carbonyls and RuO₄), all four methods put the way from the gaseous precursor to the film too far uphill, by a mean 1.6 to 1.9 eV a molecule (47% to 57% of the mean size). Their spread doesn't show this error, and how it's shared among the steps is unknown."], "members": [{"member": "Co(0001)", "note": "On a rigid slab the saddle has no imaginary mode, so its lowest one is left out of the rates.", "rev-vdW-DF2": 0.52, "r²SCAN+rVV10": 0.55, "optB88-vdW": 0.66, "RPBE": 1.23}, {"member": "CoAl(110)", "note": "The reactants are still whole on both sides of this saddle, so it only changes how they're bound. Co(Cp)* has a moment, but r²SCAN+rVV10 would make the whole slab a magnet. So that method ran without spin, and its energy includes rev-vdW-DF2's change with spin, of -0.06 eV. Co(Cp)* has a moment in RPBE that differs from rev-vdW-DF2's by over 2 μB, so that energy may include the slab's own magnetism. Co* has a moment, but r²SCAN+rVV10 would make the whole slab a magnet. So that method ran without spin, and its energy includes rev-vdW-DF2's change with spin, of -0.68 eV. Co* has a moment in RPBE that differs from rev-vdW-DF2's by over 2 μB, so that energy may include the slab's own magnetism. Co* had the program's warning on its electronic state: unconfirmed state. The top has a moment, but r²SCAN+rVV10 would make the whole slab a magnet. So that method ran without spin, and its energy includes rev-vdW-DF2's change with spin, of -0.25 eV. ", "rev-vdW-DF2": 1.34, "optB88-vdW": 1.39, "RPBE": 1.63}, {"member": "CoSi(100)", "note": "Co* has a moment, but r²SCAN+rVV10 would make the whole slab a magnet. So that method ran without spin, and its energy includes rev-vdW-DF2's change with spin, of -0.08 eV. The top has a moment, but r²SCAN+rVV10 would make the whole slab a magnet. So that method ran without spin, and its energy includes rev-vdW-DF2's change with spin, of -0.10 eV. ", "rev-vdW-DF2": 2.23, "r²SCAN+rVV10": 2.58, "optB88-vdW": 2.14, "RPBE": 2.21}, {"member": "CoSi₂(110)", "rev-vdW-DF2": 0.39, "r²SCAN+rVV10": 0.43, "optB88-vdW": 0.29, "RPBE": 0.19}, {"member": "CoSi₂(111)", "rev-vdW-DF2": 1.43, "r²SCAN+rVV10": 1.45, "optB88-vdW": 1.29}]}]}